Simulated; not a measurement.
{"formula": "LaMgAg2", "space_group": "R-3m", "property": "electric field gradients and quadrupole couplings", "method": {"name": "r²SCAN", "program": "dft", "known_error": "In our tests on 74 crystals, 83 quadrupole couplings of various elements lay typically 10% from the measured ones, and within 25% four times in five, though small ones can be far off."}, "notes": ["The gradients are for atoms at rest. Vzz is the tensor's principal value of largest size. A coupling is the size of eQVzz/h, for the isotope's tabulated quadrupole moment Q (Stone, IAEA, INDC(NDS)-0833, 2021)."], "caution": "Some of these results are doubtful; see the notes after them.", "structure": {"cell": {"a": 4.845, "c": 14.206}, "sites": [["La", "3a", 0, 0, 0], ["Mg", "3b", 0, 0, 0.5], ["Ag", "6c", 0, 0, 0.2177]], "relaxed_in": "r²SCAN", "starting_structure": "a calculated one from the Alexandria database"}, "values": {"sites": {"La": {"Vzz_1e21_V_per_m2": -3.55, "asymmetry": 0.0, "Vzz_axis": "along c (towards a neighbouring Ag)", "isotope": "139La", "quadrupole_coupling_size_MHz": 17.7, "highest_NQR_line_MHz": 3.79}, "Mg": {"Vzz_1e21_V_per_m2": 1.82, "asymmetry": 0.0, "isotope": "25Mg", "quadrupole_coupling_size_MHz": 8.76, "highest_NQR_line_MHz": 2.63}, "Ag": {"Vzz_1e21_V_per_m2": 7.42, "asymmetry": 0.0}}}, "ground_state": {"method": "r²SCAN", "program": "dft", "energy_above_hull_meV_per_atom": 9, "magnetic_order": "none"}, "notes_on_the_results": {"notes": ["At Mg and Ag, a coarser mesh of k-points may change the gradient by up to a quarter, or by 0.04 × 10²¹ V/m² where it is small.", "The remaining notes are on the crystal's structure and ground state.", "Another structure of this formula, one built by analogy with a form of LaMgCu₂, in space group P6_3/mmc, lies 9 meV per atom below the crystal."]}, "run_times": {"this_property": ["r²SCAN single point with electric field gradients, 2 runs (4 atoms): 11 s (17×17×17 k-mesh) and 20 s (23×23×23 k-mesh) on 16 vCPUs (AMD EPYC)."]}}